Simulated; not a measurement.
{"formula": "KFeAs", "space_group": "P4/nmm", "property": "relaxed structure and formation energy", "method": {"name": "r²SCAN+rVV10", "program": "dft"}, "notes": ["DFT took every step of the relaxation. No distortion of lower symmetry was looked for, except any that an order of spins or orbitals brings, so the crystal may be unstable against one.", "The hull is built from a list of measured and predicted phases of these elements, in the same method. Most of those were relaxed by a learned potential and then loosely by DFT, which in a few left the potential's cell as it was.", "In our tests the cohesive energies of 22 transition metals missed by 0.4 eV per atom on average, and a compound carries its elements' errors in proportion.", "The formation energy is relative to bcc K, ferromagnetic bcc Fe and grey As.", "Our list of phases has no other structure of this formula, so none was compared.", "r²SCAN puts the magnetic metals Cr, Fe and Co too low in energy beside many of their compounds, so one that has been made can seem unstable, most of all where that element is among its competing phases. In our tests, the formation energies of CoSb, Co₂P, Zr₂Co, HfCo₂, FeGe, FeSi and Cr₃Si lay about 0.1 to 0.2 eV per atom above measured ones, but those of Pt's alloys with Cr or Fe (CrPt₃, FePt, FePt₃ and Fe₃Pt) lay about as far below.", "Its gap is called direct or indirect in the zone of the magnetic cell, which is twice as large as the crystal's primitive cell and folds its bands.", "In square sheets of Fe in tetrahedra, r²SCAN gives moments that are too large, and often a gap. Real crystals with such sheets are mostly metals, with smaller moments or, as in FeSe and LiFeAs, no magnetic order.", "r²SCAN+rVV10 can choose the wrong magnetic order, or give one to a crystal that really has none."], "caution": "Some of these results are doubtful; see the notes after them.", "values": {"formation_energy_eV_per_atom": -0.372, "energy_above_hull_meV_per_atom": 28, "cohesive_energy_eV_per_atom": 3.34, "band_gap_eV": 0.65, "gap_is_direct": true, "least_direct_gap_eV": 0.65, "density_g_per_cm3": 4.18, "volume_Å3_per_atom": 22.48, "magnetic_order": "antiferromagnetic", "kind_of_order_is_decided_in_this_method": true, "net_moment_μB_per_formula_unit": 0.0, "dimensions_of_bonding": 3, "is_polar": false, "nearest_neighbours_Å": {"Fe–As": 2.49, "K–As": 3.26}, "neighbours": {"K": "5 As (4 at 3.26 and 1 at 3.64 Å) and 4 Fe at 3.43 Å [1 more As at 4.07 Å]", "Fe": "4 As at 2.49 Å and 4 Fe at 2.96 Å [FeAs₄ tetrahedron, angles 107 to 114°]", "As": "4 Fe at 2.49 Å and 5 K (4 at 3.26 and 1 at 3.64 Å)"}, "shortest_distances_of_other_pairs_Å": {"K–K": 3.73}, "lowest_mixture_of_other_formulas": [{"formula": "K5As4", "space_group": "C2/m", "share_of_atoms": 0.5, "formation_energy_eV_per_atom": -0.586, "structure_is_from": "the Materials Project"}, {"formula": "KFe2As2", "space_group": "I4/mmm", "share_of_atoms": 0.278, "formation_energy_eV_per_atom": -0.383, "structure_is_from": "our own calculations"}, {"formula": "Fe", "share_of_atoms": 0.222}], "energy_above_that_mixture_meV_per_atom": 28}, "structure": {"origin_choice": 2, "cell": {"a": 4.182, "c": 7.715}, "sites": [["K", "2c", 0.25, 0.25, 0.3525], ["Fe", "2a", 0.75, 0.25, 0], ["As", "2c", 0.25, 0.25, 0.8246]], "relaxed_in": "r²SCAN+rVV10", "before_relaxation": {"source": "a guess, made by putting other elements into another crystal's structure, and relaxing or resizing it with learned potentials", "space_group": "P4/nmm", "origin_choice": 2, "cell": {"a": 3.993, "c": 8.88}, "sites": [["K", "2c", 0.25, 0.25, 0.3424], ["Fe", "2a", 0.75, 0.25, 0], ["As", "2c", 0.25, 0.25, 0.8293]]}}, "notes_on_the_results": {"notes": ["The crystal's relaxation moved far from the starting structure.", "Through its 4 As, Fe shares edges with 4 Fe, and corners with 4 Fe (Fe–As–Fe 114°). That count leaves out K.", "The crystal's strongest bonds, judged by their lengths, formed layers before its relaxation, and now form a three-dimensional network. A bond that joins them, K–As, has shortened from 4.32 to 3.64 Å.", "Started from a learned potential's guess instead, DFT relaxes the crystal into another form, which isn't clearly lower.", "In its magnetic order, a distortion strains the crystal by up to 1.6%, which is averaged out in the structure that is given."], "on_the_method": {"known_error": "On compounds with a large volume per atom in our tests, it missed measured formation enthalpies by 0.06 eV per atom and volumes by 1.7% on average. Its competing phases and elements may have used any of our builds. Put on one zero, their energies agreed within 0.13 meV per atom in nine of ten, but about one magnetic run in fifty ended in another state."}}, "run_times": {"relaxation_and_ground_state": ["The learned potential PET-OMat, first guess at the structure, which DFT may not use (6 atoms): 10 s on 4 vCPUs (Intel Xeon).", "r²SCAN+rVV10 single point, 28 runs: from 9 s (6 atoms, 196 k-points, light settings) to 39 s (6 atoms, 256 k-points, spin-polarised, light settings) on 4 vCPUs (Intel Xeon), summing to 8.6 min.", "r²SCAN+rVV10 single point, 21 runs (spin-polarised): from 4 s (12 atoms, 147 k-points, light settings) to 26 s (24 atoms, 64 k-points, light settings) on 16 vCPUs, summing to 4.8 min.", "r²SCAN+rVV10 relaxation, 13 runs (spin-polarised): from 6 s (6 atoms, 294 k-points, 5 steps) to 2.8 min (24 atoms, 64 k-points, 10 steps) on 16 vCPUs, summing to 8.3 min.", "r²SCAN+rVV10 relaxation, 5 runs (6 atoms): from 14 s (100 k-points, spin-polarised, 2 steps) to 42 s (256 k-points, 7 steps) on 4 vCPUs (Intel Xeon), summing to 2.7 min.", "r²SCAN+rVV10 single point, 4 runs (spin-polarised, light settings): from 11 s (12 atoms, 147 k-points) to 50 s (24 atoms, 64 k-points) on 16 vCPUs, summing to 2.2 min.", "r²SCAN+rVV10 single point with band energies, 3 runs (12 atoms, 147 k-points, spin-polarised): from 6 s (bands at 10 k-points) to 30 s (bands at 108 k-points) on 16 vCPUs, summing to 48 s.", "Together these used 5.0 vCPU-hours."]}}